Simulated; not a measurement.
{"formula": "Ca2NiPd3As4", "space_group": "P-4m2", "property": "orbital make-up of the electronic states", "method": {"name": "r²SCAN, with Löwdin's projections of the states", "program": "our DFT code", "known_error": "In our tests on 61 crystals, our DFT code and VASP agreed within 0.05 eV on a centre and 1 point on a share nine times in ten, but another choice of orbitals often changes a share by 10 to 60% of itself, and typically moves a centre by 0.1 eV, or by 0.3 for an early metal's d and 0.7 for a metal's p."}, "notes": ["Our DFT code projects the states on free atoms' orbitals, made orthogonal by Löwdin's method, and our own script averages over energy, so counts and shares are approximate.", "A shell's centre is the mean energy of the middle 80% of its filled states, over all its element's atoms, and its marks are the means around their 10% and 90% points. Its count includes its share of the bonds, so a formally empty shell has one too.", "Energies are from the Fermi level, and states are counted down to −12 eV, or −17 for As 4s and As 4p. A shell may have gaps between its marks, so its centre is a mean and needn't be a level. Weight in a distant band can pull a mark far out, and the centre too.", "Densities of states are of both spins, and are converged to about 5%, except beside narrow peaks and in dips. Those at the Fermi level are averaged over about 0.1 eV, so beside a steep edge they take in its tail.", "The rest of the states lies in shells that aren't named, such as most elements' outer s, or in no orbital, as between the atoms. Most metals' empty p shells aren't projected on, so their neighbours' counts and shares take in part of that weight.", "The empty d shell of Ca is projected on for the shares, and not for the counts.", "The d shell of Ca is wide enough to take in part of the neighbours' states, so its weight at the Fermi level can be too high."], "structure": {"cell": {"a": 4.263, "c": 10.185}, "sites": [["Ca", "2g", 0, 0.5, 0.2431], ["Ni", "1a", 0, 0, 0], ["Pd", "1b", 0.5, 0.5, 0], ["Pd", "2g", 0, 0.5, 0.6342], ["As", "1c", 0.5, 0.5, 0.5], ["As", "1d", 0, 0, 0.5], ["As", "2g", 0, 0.5, 0.8745]], "relaxed_in": "r²SCAN", "starting_structure": "a calculated one from the Alexandria database"}, "values": {"filled_shells": {"Ni 3d": {"electrons_per_atom": 8.9, "centre_eV": -1.63, "lower_mark_eV": -3.1, "upper_mark_eV": -0.5}, "Pd 4d": {"electrons_per_atom": 9.3, "centre_eV": -3.67, "lower_mark_eV": -5.5, "upper_mark_eV": -1.7}, "As 4s": {"electrons_per_atom": 1.7, "centre_eV": -11.42, "lower_mark_eV": -12.9, "upper_mark_eV": -4.7}, "As 4p": {"electrons_per_atom": 3.8, "centre_eV": -3.83, "lower_mark_eV": -6.1, "upper_mark_eV": -0.7}}, "states_at_the_fermi_level_per_eV_per_atom": 0.45, "mean_states_per_eV_per_atom_in_ranges_from_the_fermi_level": {"−1.5 to 0 eV": 0.68, "−0.3 to 0 eV": 0.57, "0 to 0.3 eV": 0.39, "0 to 1.5 eV": 0.35}, "shares_at_the_fermi_level_percent": {"As 4p": 37, "Ni 3d": 21, "Pd 4d": 18, "Ca 3d": 12, "As 4s": 4, "the rest": 7}, "states_at_the_fermi_level_per_eV_per_atom_of_its_element": {"Ca 3d": 0.27, "Ni 3d": 0.95, "Pd 4d": 0.28, "As 4s": 0.046, "As 4p": 0.42}}, "ground_state": {"method": "r²SCAN", "program": "our DFT code", "energy_above_hull_meV_per_atom": 66, "magnetic_order": "none"}, "notes_on_the_results": {"notes": ["Within 1.5 eV of the Fermi level the density of states, per eV and atom and averaged over about 0.1 eV, is highest (1.32) at the lower end of that range. Within 1.5 eV of the Fermi level it is lowest (0.19) at the upper end of that range."]}, "run_times": {"this_property": ["Our DFT code, r²SCAN single point with density of states, 2 runs (10 atoms, 256 k-points, 1,792-point k-mesh for the density of states): 41 s each on 16 vCPUs (AMD EPYC).", "Of these, the runs added for the analysis of the shells (methods run: r²SCAN) used 11 vCPU-minutes.", "Of these, the runs added for the analysis of the Fermi level (methods run: r²SCAN) used 11 vCPU-minutes.", "A calculation may also rest on runs that weren't added for it."]}}